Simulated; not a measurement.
{"formula": "TiS2", "space_group": "P6_3mc", "property": "band gap under pressure", "method": {"name": "r²SCAN+rVV10, from cells of slightly less and more volume with the shape and atoms relaxed, at 0 K", "program": "dft", "known_error": "In our tests of r²SCAN on nine mostly stiff crystals without moments, the gap's dE/d ln V was on average 1.0 eV from the measured one and its dE/dP 7 meV per GPa, though a soft crystal's error per GPa can be many times that."}, "notes": ["Its molecules, chains or layers are only weakly bound to one another, so the modulus, and any slope per GPa, is rough."], "caution": "Some of these results are doubtful; see the notes after them.", "values": {"gap_slope_with_pressure_meV_per_GPa": -42.6, "gap_slope_with_log_volume_eV": 1.35, "least_direct_gap_slope_with_log_volume_eV": 0.63, "hydrostatic_bulk_modulus_GPa": 31.6}, "measured": ["Measured on TiS2 (P-3m1): bulk modulus 45.9 GPa."], "structure": {"cell": {"a": 3.411, "c": 11.697}, "sites": [["Ti", "2b", "1/3", "2/3", 0], ["S", "2a", 0, 0, 0.1205], ["S", "2b", "1/3", "2/3", 0.3801]], "relaxed_in": "r²SCAN+rVV10", "starting_structure": "a calculated one from the Open Quantum Materials Database"}, "ground_state": {"method": "r²SCAN+rVV10", "program": "dft", "energy_above_hull_meV_per_atom": 6, "band_gap_eV": 0.23, "magnetic_order": "none"}, "notes_on_the_results": {"notes": ["With 1% less and more volume (steps of 0.01 in ln V), and the shape and atoms relaxed, the pressure changes by +0.34 and −0.30 GPa, which is a bulk modulus of 31.6 GPa. Each 1% of volume changes a by 0.13% and c by 0.75%.", "The r²SCAN+rVV10 gap changes by −13 meV when squeezed and by +14 meV when stretched, so dE/d ln V is 1.35 eV and dE/dP is −42.6 meV per GPa.", "The least direct gap changes by −6 meV when squeezed and by +6 meV when stretched, so its dE/d ln V is 0.63 eV and its dE/dP is −20.1 meV per GPa.", "A slope of under 1 eV in the volume is within the method's error, so even its sign is unsure.", "The remaining notes are on the crystal's structure and ground state.", "The crystal lies 6 meV per atom above another structure of this formula, one from the Materials Project in space group P-3m1.", "In r²SCAN+rVV10, a gap as narrow as this crystal's is often half the real one, or less."]}, "run_times": {"this_property": ["r²SCAN+rVV10 relaxation in a fixed cell, 5 runs (6 atoms, 484 k-points): from 11 s (1 step) to 18 s (3 steps) on 4 vCPUs (Intel Xeon), summing to 74 s.", "r²SCAN+rVV10 single point with band energies, 2 runs (6 atoms, 243 k-points, bands at 109 k-points): 11 to 12 s each on 4 vCPUs (Intel Xeon).", "Together these used 6.5 vCPU-minutes."]}}